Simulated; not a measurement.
{"formula": "Sc2SnS", "space_group": "R3m", "property": "relaxed structure and formation energy", "method": {"name": "r²SCAN", "program": "dft", "known_error": "On compounds other than oxides and halides in our tests, it missed measured formation enthalpies by 0.06 eV per atom and volumes by 1.6% on average. Its competing phases and elements may have used any of our builds. Put on one zero, their energies agreed within 0.13 meV per atom in nine of ten, but about one magnetic run in fifty ended in another state."}, "notes": ["A learned potential took the relaxation's first steps, and DFT finished it. No distortion of lower symmetry was looked for, except any that an order of spins or orbitals brings, so the crystal may be unstable against one.", "The values with spin–orbit coupling rest on a further run, with no atom moved. All the others leave it out.", "The hull is built from a list of measured and predicted phases of these elements, in the same method. Most of those were relaxed by a learned potential and then loosely by DFT, which in a few left the potential's cell as it was.", "In our tests the cohesive energies of 22 transition metals missed by 0.4 eV per atom on average, and a compound carries its elements' errors in proportion.", "The states at the Fermi level are averaged over about 0.1 eV.", "A label such as Sc1 counts that element's sites, in the structure's order.", "The formation energy is relative to hcp Sc (ferromagnetic in r²SCAN, unlike the real metal; the moments lower that metal by about 40 meV per Sc atom), grey Sn and orthorhombic S₈.", "Our list of phases has no other structure of this formula, so none was compared."], "values": {"formation_energy_eV_per_atom": -1.354, "energy_above_hull_meV_per_atom": 79, "cohesive_energy_eV_per_atom": 4.92, "band_gap_eV": 0.0, "states_at_fermi_level_per_eV_per_atom": 0.56, "unenhanced_sommerfeld_coefficient_mJ_per_K2_per_mol_of_atoms": 1.33, "density_g_per_cm3": 4.82, "volume_Å3_per_atom": 20.72, "magnetic_order": "none", "formation_energy_with_spin_orbit_eV_per_atom": -1.354, "band_gap_with_spin_orbit_eV": 0.0, "states_at_fermi_level_with_spin_orbit_per_eV_per_atom": 0.56, "dimensions_of_bonding": 3, "is_polar": true, "nearest_neighbours_Å": {"Sc–S": 2.53, "Sc–Sn": 3.05}, "neighbours": {"Sc1": "3 S at 2.53 Å, 3 Sn at 3.05 Å and 9 Sc (6 at 3.56 and 3 at 3.64 Å)", "Sc2": "3 S at 2.56 Å, 3 Sn at 3.08 Å and 9 Sc (6 at 3.56 and 3 at 3.64 Å)", "Sn": "6 Sc (3 at 3.05 and 3 at 3.08 Å) and 6 Sn at 3.56 Å", "S": "6 Sc (3 at 2.53 and 3 at 2.56 Å) [SSc₆ octahedron]"}, "lowest_mixture_of_other_formulas": [{"formula": "Sc5Sn3S", "space_group": "P6_3/mcm", "share_of_atoms": 0.63, "formation_energy_eV_per_atom": -1.115, "structure_is_by_analogy": true}, {"formula": "Sc5S6", "space_group": "C2/m", "share_of_atoms": 0.33, "formation_energy_eV_per_atom": -2.213, "structure_is_from": "Alexandria"}, {"formula": "Sn", "share_of_atoms": 0.04}], "energy_above_that_mixture_meV_per_atom": 79}, "structure": {"cell": {"a": 3.559, "c": 22.667}, "sites": [["Sc", "3a", 0, 0, 0], ["Sc", "3a", 0, 0, 0.201], ["Sn", "3a", 0, 0, 0.433], ["S", "3a", 0, 0, 0.6015]], "relaxed_in": "r²SCAN", "before_relaxation": {"source": "a calculated one from the Alexandria database", "space_group": "R3m", "cell": {"a": 3.555, "c": 22.849}, "sites": [["Sc", "3a", 0, 0, 0], ["Sc", "3a", 0, 0, 0.2024], ["Sn", "3a", 0, 0, 0.4337], ["S", "3a", 0, 0, 0.602]]}}, "notes_on_the_results": {"notes": ["Through its 3 S, each Sc shares edges with 3 Sc, and corners with 9 Sc (Sc–S–Sc 88 to 179°). That count leaves out Sn.", "The relaxed crystal is itself among the listed phases, one from Alexandria.", "No lower state came from starting with parallel or opposed spins. The first, coarse run had moments, which died in the relaxation."]}, "run_times": {"relaxation_and_ground_state": ["The learned potential PET-MAD, first guess at the structure, which DFT may not use (4 atoms): 12 s on 4 vCPUs (AMD EPYC).", "r²SCAN single point, 10 runs: from 6 s (4 atoms, 400 k-points, light settings) to 24 s (8 atoms, 200 k-points, spin-polarised, light settings) on 4 vCPUs (AMD EPYC), summing to 2.2 min.", "r²SCAN relaxation, 2 runs (4 atoms, 512 k-points, spin-polarised, 5 steps): 30 to 34 s each on 4 vCPUs (AMD EPYC).", "r²SCAN relaxation (4 atoms, 2,700 k-points, 4 steps): 11 s on 16 vCPUs (AMD EPYC).", "r²SCAN single point with band energies (4 atoms, 578 k-points, bands at 267 k-points): 15 s on 4 vCPUs (AMD EPYC).", "r²SCAN single point with density of states (4 atoms, 2,048 k-points): 17 s on 4 vCPUs (AMD EPYC).", "r²SCAN+SOC single point with density of states (4 atoms, 2,048 k-points): 19 s on 16 vCPUs (AMD EPYC).", "Together these used 24 vCPU-minutes."]}}